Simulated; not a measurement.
{"series": "Responses to fields and strains: ZrO2 with 4 Y on cation sites and 2 anion vacancies, in a cell of 32 formula units, as a (111) film", "what_changes": "the strain", "about": "These values are gathered from the members' own records, and the series may have further members that aren't given here. A pair of members is compared in the methods that have both. The methods disagree on it if two put it in opposite orders, each by more than any stated margin, and it's otherwise too close to tell if one is within that margin. Signs are counted likewise. A percentage is null where the mean size is within the margin. Agreement between methods doesn't show that they're right.", "quantities": [{"quantity": "the polar phase's static permittivity normal to the film", "methods_and_checks": ["DFT, for one domain at 0 K, from structures that the learned potential PET-MAD proposed. Each functional has its own relaxations. Against measurements, the static permittivity of stress-free cells in r²SCAN+rVV10 had errors of −31 to +145% (8 values) in HfO2 and its alloys and −11 to +27% (6 values) in ZrO2 and its alloys."], "members": [{"member": "-2%", "note": "No value in r²SCAN+rVV10. It relaxed to a structure nearer to the tetragonal phase."}, {"member": "0%", "note": "Its own record lists a doubt. Of two searches for the stress-free polar phase, before any neutral vacancy was added, the less distorted cell was kept, which lay 15% of the way to another phase or variant. The other, at 28%, was 20 meV per formula unit lower in r²SCAN+rVV10.", "r²SCAN+rVV10": 24.9, "r²SCAN": 25.3, "PBEsol": 26.0, "LDA": 26.9}, {"member": "2%", "note": "In every method the polar cell lies 25 to 28% of the way from the pure phase to the tetragonal phase, so its piezoelectric constants can be far from an undistorted one's. Of two searches for the stress-free polar phase, before any neutral vacancy was added, the less distorted cell was kept, which lay 15% of the way to another phase or variant. The other, at 28%, was 20 meV per formula unit lower in r²SCAN+rVV10. The polar phase's ions don't respond linearly to fields of ±1 MV/cm in r²SCAN+rVV10, so its linear values may hold only for much smaller ones.", "r²SCAN+rVV10": 35.2, "r²SCAN": 32.2, "PBEsol": 31.6}], "agreement": {"margin": 0.3, "all methods": {"on_each_member's_sign": {"agree": 2, "disagree": 0}, "on_each_pair's_order": {"agree": 1, "disagree": 0}}, "r²SCAN against r²SCAN+rVV10": {"on_each_member's_sign": {"agree": 2, "disagree": 0}, "on_each_pair's_order": {"agree": 1, "disagree": 0}, "mean_difference": -1.3, "mean_absolute_difference_as_percent_of_the_mean_size": 5.7, "mean_absolute_difference_in_changes_between_members_as_percent_of_their_mean_size": 33.0}, "PBEsol against r²SCAN+rVV10": {"on_each_member's_sign": {"agree": 2, "disagree": 0}, "on_each_pair's_order": {"agree": 1, "disagree": 0}, "mean_difference": -1.25, "mean_absolute_difference_as_percent_of_the_mean_size": 7.8, "mean_absolute_difference_in_changes_between_members_as_percent_of_their_mean_size": 45.6}}}, {"quantity": "the polar phase's e33, in C/m²", "methods_and_checks": ["DFT, for one domain at 0 K, from structures that the learned potential PET-MAD proposed. Each functional has its own relaxations. Signs are for an axis along the polarisation, as counted from the fluorite structure. This quantity wasn't checked against measurements in HfO2 or ZrO2."], "members": [{"member": "-2%", "note": "No value in r²SCAN+rVV10. It relaxed to a structure nearer to the tetragonal phase."}, {"member": "0%", "note": "Its own record lists a doubt. Of two searches for the stress-free polar phase, before any neutral vacancy was added, the less distorted cell was kept, which lay 15% of the way to another phase or variant. The other, at 28%, was 20 meV per formula unit lower in r²SCAN+rVV10.", "r²SCAN": -0.74, "PBEsol": -0.87, "LDA": -0.79}, {"member": "2%", "note": "In every method the polar cell lies 25 to 28% of the way from the pure phase to the tetragonal phase, so its piezoelectric constants can be far from an undistorted one's. Of two searches for the stress-free polar phase, before any neutral vacancy was added, the less distorted cell was kept, which lay 15% of the way to another phase or variant. The other, at 28%, was 20 meV per formula unit lower in r²SCAN+rVV10. The polar phase's ions don't respond linearly to fields of ±1 MV/cm in r²SCAN+rVV10, so its linear values may hold only for much smaller ones.", "r²SCAN": -0.65, "PBEsol": -0.56}]}, {"quantity": "the polar phase's d33 with its plane clamped, in pm/V", "methods_and_checks": ["DFT, for one domain at 0 K, from structures that the learned potential PET-MAD proposed. Each functional has its own relaxations. Signs are for an axis along the polarisation, as counted from the fluorite structure. This quantity wasn't checked against measurements in HfO2 or ZrO2."], "members": [{"member": "-2%", "note": "No value in r²SCAN+rVV10. It relaxed to a structure nearer to the tetragonal phase."}, {"member": "0%", "note": "Its own record lists a doubt. Of two searches for the stress-free polar phase, before any neutral vacancy was added, the less distorted cell was kept, which lay 15% of the way to another phase or variant. The other, at 28%, was 20 meV per formula unit lower in r²SCAN+rVV10.", "r²SCAN": -0.57, "PBEsol": -0.42, "LDA": 0.86}, {"member": "2%", "note": "In every method the polar cell lies 25 to 28% of the way from the pure phase to the tetragonal phase, so its piezoelectric constants can be far from an undistorted one's. Of two searches for the stress-free polar phase, before any neutral vacancy was added, the less distorted cell was kept, which lay 15% of the way to another phase or variant. The other, at 28%, was 20 meV per formula unit lower in r²SCAN+rVV10. The polar phase's ions don't respond linearly to fields of ±1 MV/cm in r²SCAN+rVV10, so its linear values may hold only for much smaller ones.", "r²SCAN": 7.46, "PBEsol": 6.8}]}, {"quantity": "the tetragonal phase's static permittivity normal to the film, with its fourfold axis at about 55° to the film's normal", "methods_and_checks": ["DFT, for one domain at 0 K, from structures that the learned potential PET-MAD proposed. Each functional has its own relaxations. Against measurements, the static permittivity of stress-free cells in r²SCAN+rVV10 had errors of −31 to +145% (8 values) in HfO2 and its alloys and −11 to +27% (6 values) in ZrO2 and its alloys."], "members": [{"member": "-2%", "note": "In r²SCAN and PBEsol the tetragonal cell has distorted with the cell's own period, and only 62 to 76% of the Hf and Zr that could have eight bonds keep them. That can halve its permittivity. The other methods are in a less distorted form.", "r²SCAN+rVV10": 37.0, "r²SCAN": 38.8, "PBEsol": 42.8, "LDA": 34.5}, {"member": "0%", "note": "In r²SCAN+rVV10, r²SCAN and PBEsol the tetragonal cell has distorted with the cell's own period, and only 57 to 76% of the Hf and Zr that could have eight bonds keep them. That can halve its permittivity.", "r²SCAN+rVV10": 29.5, "r²SCAN": 30.2, "PBEsol": 31.6, "LDA": 29.8}, {"member": "2%", "note": "In every method the tetragonal cell has distorted with the cell's own period, and only 38 to 62% of the Hf and Zr that could have eight bonds keep them. That can halve its permittivity. The tetragonal phase's ions don't respond linearly to fields of ±1 MV/cm in r²SCAN+rVV10, so its linear values may hold only for much smaller ones.", "r²SCAN+rVV10": 26.3, "r²SCAN": 30.0, "PBEsol": 28.6, "LDA": 25.2}], "agreement": {"margin": 0.3, "all methods": {"on_each_member's_sign": {"agree": 3, "disagree": 0}, "on_each_pair's_order": {"agree": 2, "disagree": 0, "too_close_to_tell": 1}}, "r²SCAN against r²SCAN+rVV10": {"on_each_member's_sign": {"agree": 3, "disagree": 0}, "on_each_pair's_order": {"agree": 2, "disagree": 0, "too_close_to_tell": 1}, "mean_difference": 2.07, "mean_absolute_difference_as_percent_of_the_mean_size": 6.7, "mean_absolute_difference_in_changes_between_members_as_percent_of_their_mean_size": 28.0}, "PBEsol against r²SCAN+rVV10": {"on_each_member's_sign": {"agree": 3, "disagree": 0}, "on_each_pair's_order": {"agree": 3, "disagree": 0}, "mean_difference": 3.4, "mean_absolute_difference_as_percent_of_the_mean_size": 11.0, "mean_absolute_difference_in_changes_between_members_as_percent_of_their_mean_size": 34.6}, "LDA against r²SCAN+rVV10": {"on_each_member's_sign": {"agree": 3, "disagree": 0}, "on_each_pair's_order": {"agree": 3, "disagree": 0}, "mean_difference": -1.1, "mean_absolute_difference_as_percent_of_the_mean_size": 4.2, "mean_absolute_difference_in_changes_between_members_as_percent_of_their_mean_size": 26.2}}}]}